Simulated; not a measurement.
{"formula": "Ag3SbS4", "space_group": "Pmn2_1", "property": "lattice thermal conductivity", "of": {"temperature_K": 600}, "method": {"name": "the phonons' Boltzmann equation with three-phonon, four-phonon and isotope scattering, and wave-like tunnelling between branches, on forces from r²SCAN", "program": "The DFT code, phono3py 4.13 and FourPhonon 1.3, with our own scripts for the force constants", "known_error": "In our tests near 300 K, some in PBEsol, crystals that were too anharmonic for this method or had imaginary modes came out at 0.3 to 4 times the measured value."}, "notes": ["The crystal is taken as perfectly ordered, and any mixing of its elements on one kind of site, as in a solid solution, would usually lower the conductivity, and greatly if their masses differ widely.", "An element's sites are numbered in the order in which the structure lists them.", "Wavevectors q are in the reciprocal axes of the conventional cell.", "The values leave out spin–orbit coupling.", "The remaining notes are on the crystal's structure and ground state.", "r²SCAN puts Cu's and Ag's filled d levels too high, so such a compound's gap is typically 0.6 to 1.1 eV too narrow, and can close."], "caution": "Some of these results are doubtful; see the notes after them.", "values": {"conductivity_W_per_m_K": null}, "structure": {"cell": {"a": 8.063, "b": 7.106, "c": 6.762}, "sites": [["Ag", "2a", 0, 0.1532, 0], ["Ag", "4b", 0.2424, 0.3209, 0.4792], ["Sb", "2a", 0, 0.8233, 0.4928], ["S", "2a", 0, 0.1339, 0.6206], ["S", "2a", 0, 0.8206, 0.1428], ["S", "4b", 0.2404, 0.6618, 0.6065]], "relaxed_in": "r²SCAN", "starting_structure": "a calculated one from the Open Quantum Materials Database"}, "ground_state": {"method": "r²SCAN", "program": "dft", "energy_above_hull_meV_per_atom": 9, "magnetic_order": "none"}, "notes_on_the_results": {"notes": ["The conductivity isn't settled, since in displacements as large as thermal motion's at 600 K the cubic forces are 36.5% of the harmonic ones, and we trust force constants of the lattice at rest only up to 30%. The fitted force constants give no imaginary phonon.", "Its phonons' widths are on average 23.1% of their frequencies, counting none as over 100%, where we trust this perturbation theory only up to 8%. Without four-phonon scattering, whose calculated rates are unsure once they are so high, the mean width would be 11.4%. The solution itself came to 0.29 W/(m K), as a mean over directions. That and the figures below may be far off, and count as no values. In our tests, crystals that were too anharmonic mostly came out at 0.4 to 0.9 times their measured conductivities, but CuI at 4 times. The force constants were fitted to the forces in 86 randomly displaced supercells, with Born charges found by perturbation theory with r²SCAN.", "By direction, the solution came to 0.29 W/(m K) along a, 0.27 along b and 0.30 along c.", "The heat capacity is 1.68 MJ/(m³ K). In displacements as large as classical thermal motion's, the cubic forces are 37% of the harmonic ones. The strongest bonds set that figure, which says little of a loosely held atom. Over all the modes, most of which carry little heat, the phonons' widths are on average 23.1% of their frequencies, and would be 11.4% without four-phonon scattering. Four-phonon collisions make 39% of the scattering of those that carry the heat.", "Half of the heat is carried by phonons below 19 cm⁻¹, and nine tenths below 78, in a spectrum that reaches 366 and whose widest gap runs from 241 to 325. Half is carried by free paths of over 5.6 nm, in modes that hold 0.28% of the heat capacity. Half is carried by phonons that are faster than 1.3 km/s, and half by those that live longer than 4.0 ps. These medians follow whichever modes still carry the heat, so more scattering can raise them.", "By frequency, in steps of 20 cm⁻¹ from zero, the shares of the heat are 52, 24, 6, 8, 2, 2, 0, 0, 0 and 1%, with 5% above 200. By branch, counted from the lowest at each wavevector, the first 6 carry 23, 36, 9, 0, 1 and 0%, and the other 42 together 30%.", "These are the 8 modes with the largest shares of the heat on this mesh of 441 wavevectors, each with its number of equivalent wavevectors, its frequency, speed and lifetime, and their joint share: branch 2 at q = (1/7, 0, 0), ×2, 9 cm⁻¹, 1.5 km/s, 24 ps, 5.4%; branch 3 at q = (0, 1/7, 0), ×2, 24 cm⁻¹, 3.3 km/s, 4.0 ps, 5.2%; branch 2 at q = (0, 1/7, 1/9), ×4, 15 cm⁻¹, 1.8 km/s, 7.7 ps, 4.6%; branch 2 at q = (1/7, 0, 1/9), ×4, 15 cm⁻¹, 1.7 km/s, 9.0 ps, 4.4%; branch 2 at q = (1/7, 1/7, 1/9), ×8, 16 cm⁻¹, 1.5 km/s, 5.3 ps, 4.0%; branch 2 at q = (1/7, 1/7, 0), ×4, 13 cm⁻¹, 1.3 km/s, 9.5 ps, 3.1%; branch 1 at q = (0, 1/7, 0), ×2, 10 cm⁻¹, 1.4 km/s, 14 ps, 3.0%; branch 1 at q = (1/7, 0, 0), ×2, 8 cm⁻¹, 1.3 km/s, 15 ps, 2.7%. The modes nearest Γ also stand for the longer waves that the mesh misses, so their shares, and those of the lowest frequencies, depend on the mesh. The four-phonon rates are sampled at random, so the lifetime and share of a mode that is scattered mostly that way can be far off.", "It would be 28% higher without four-phonon scattering, the same with one isotope of each element, and the same by relaxation times, which treat every collision as resisting the flow. Tunnelling between modes gives 70% of it, or 0.20 W/(m K), which is left out of the shares of the heat above. Our own correction for the longest sound waves, which phono3py's mesh samples poorly, gives 6% of the conductivity. In grains of 100 nm, whose walls scatter every phonon, it is 0.28 W/(m K), or 97% as much. That includes 0.20 W/(m K) of tunnelling, which was calculated again with the walls' scattering added to the modes' widths. Of the heat in those grains, tunnelling aside, half is carried below 20 cm⁻¹ and nine tenths below 82, and the lowest three branches carry 65%. With tunnelling, the conductivity within such a grain is 0.28 W/(m K) along a, 0.26 along b and 0.29 along c. Tunnelling isn't calculated again for the mean values without four-phonon scattering and with one isotope of each element, but is held at 0.20 W/(m K).", "By the fitted force constants, the lowest optical mode at Γ is 25 cm⁻¹, moving the atoms mostly along a, with 85% of its kinetic energy on Ag (68% on Ag2 and 17% on Ag1) and 13% on S; and the lowest mode of the waves that double the cell, at q = (1/2, 1/2, 0), is 22 cm⁻¹, with 84% of its kinetic energy on Ag (54% on Ag2 and 31% on Ag1) and 14% on S. Under 40 cm⁻¹ the fit can be off by tens of cm⁻¹, and can hide a weak instability. A mode can be low because its atoms are heavy, so these shares needn't show which atom is held most loosely.", "At 600 K its phonons are strongly damped. Heat then also shifts their frequencies, which is left out, and can change the value by a third or more.", "A separate calculation of its harmonic spectrum, by frozen waves, found no imaginary mode at its own wavevectors."]}, "run_times": {"this_property": ["Drawing of randomly displaced supercells: 2 s on 4 vCPUs (AMD EPYC).", "r²SCAN single point, 3 runs (80 atoms): from 3 s (6 k-points) to 4 s (2×2×2 k-mesh) on one H100 GPU, summing to 11 s.", "r²SCAN single point, 38 runs: from 6 s (48 atoms, 2×2×2 k-mesh) to 47 s (80 atoms, 12 k-points) on 16 vCPUs, summing to 13 min.", "r²SCAN single point, 49 runs: from 21 s (80 atoms, 3 k-points) to 2.3 min (80 atoms, 4 k-points) on 4 vCPUs, summing to 44 min.", "r²SCAN DFPT permittivity and Born charges with their ground state (16 atoms, 96 k-points, further k-points of its own for the field's response): 9 s on one H100 GPU.", "phono3py and FourPhonon, phonon Boltzmann transport with three-phonon scattering and randomly sampled four-phonon processes, after a fit of force constants to given forces (16 atoms, 441 three-phonon q-points): 3.4 min on 16 vCPUs (AMD EPYC).", "Together these used 7.2 vCPU-hours and 20 s of an H100."]}}